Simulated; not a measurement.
{"film": "amorphous Ga₂O₃", "defect": "an oxygen vacancy", "method": "Plane-wave PAW DFT in VASP 6.6.1, with the potentials In_d, Ga_d_GW, Zn, O and H, at 450 eV, in a periodic amorphous cell of about 72 metal atoms, made self-consistent at the one k-point (¼, ¼, ¼). Each run begins with a rough one in PBEsol, which in a charged cell gives a BRMIX warning, as it starts from neutral atoms. Every run is a single point at a structure that r²SCAN relaxed in our DFT code, in a cell that a learned potential had quenched. A defect's structure is a minimum from a search about one site. It needn't be the lowest there, nor its charge the stable one. The cell has one defect for about 100 O, and a uniform background cancels any charge. Its O are matched to the perfect film's by the least movement, which also names any vacant site, and a distance from the defect is from the nearest of that site and its H. r²SCAN and LAK are meta-GGAs, and HSE06 is a screened hybrid. A quadrupole coupling, as NMR sees it, is C_Q = eQV_zz/h, where V_zz is the largest principal value in size of the electric field gradient at the nucleus, with the atoms at rest and no spin. η is that tensor's asymmetry, from 0 to 1, and near 1 the sign of C_Q means little. Q is 2.85783 for ²H, −25.58 for ¹⁷O, 772 for ¹¹⁵In, 107 for ⁷¹Ga and 122 for ⁶⁷Zn, in mb (Pyykkö, Mol. Phys. 116, 1328, 2018), the last good to 8%. The cores are frozen, so their polarisation is left out. The atoms described are any H, any hydroxyl's O, the nearest metal to any H on metal and, where electrons are trapped, the nearby metal or pair of metals whose spheres gain most s electrons in r²SCAN. Beside an H, those must also match the metals that hold the electrons in our DFT code. If that leaves no O or no metal, the most changed one is added, which is that within 4 Å whose 1s level the defect moves most, up or down. In, Ga and Zn count as bonded to O within 2.65, 2.35 and 2.5 Å, and to H within 2.45, 2.2 and 2.25, and H to O within 1.3.", "film's_making": "The film is modelled by 8 cubic, periodic and stoichiometric cells of 180 atoms, with no surface and no hydrogen of their own. A learned potential cooled each from a melt, at 10 K/ps from 1,900 to 700 K, at no pressure. r²SCAN relaxed the cells to zero pressure, though a cube keeps a shear stress of about 1 GPa, and aged them: it put a vacancy (neutral, and +2) or a proton at each O, or a hydride beside each metal atom, relaxed, undid that and relaxed again, and kept any form that was over 0.04 eV lower with no O–O or metal–metal bond. A wider search can still find lower ones. A sputtered or ALD film isn't made so, and its structure may differ.", "known_errors": "Against PySCF's r²SCAN with all electrons in 11 small molecules, the gradients at In, Ga and Zn were on average 10 to 12% too small with the usual potentials, and 2 to 4% with semicore ones, which free the next s and p shells. With either they were about 4% too small at O, and 3% too large at H. In four cells of amorphous InGaZnO₄, semicore potentials raised In's by 10%, Ga's by 9% and Zn's by 4%. No value here is corrected for that. In five defects' cells with the usual potentials, a cutoff of 600 eV or four k-points moved an element's in r²SCAN by under 1% on average. No larger cell was tried, and no second code has repeated a film.", "lab_check": "Against seven measured couplings of Zn, Ga and O in crystalline oxides and hydroxides, r²SCAN's median miss was 20%, which misses our bar of 15%, LAK's 20% and HSE06's 18%. r²SCAN's were 20 to 26% too small at three Ga, 43% at the one Zn, and up to 17% too large at three O. With semicore potentials, which we tried afterwards, its median miss was 18%. We found none at In or H, or in a film.", "series": "Quadrupole couplings: oxygen vacancies in amorphous Ga₂O₃", "cell": {"name": "cell 6, site 144", "atoms_with_no_defect": "Ga72 O108", "side_Å": 12.91, "film's_density_g/cm³": 5.26}, "charge": "0", "metals_about_the_vacant_site_in_the_perfect_film": "Ga3", "atoms_within_4_Å_of_the_defect_or_described_below,_by_their_numbers_in_this_cell,_xyz_in_Å": "the vacant site: 0.00 0.00 0.00; Ga 17: -0.25 1.57 -0.07; Ga 43: 0.52 -0.22 1.50; O 166: -2.33 1.05 -0.55; O 162: 1.05 -2.35 -0.56; O 163: 0.03 -1.95 1.86; O 147: 1.72 2.10 -0.29; Ga 57: 0.41 -1.69 -2.13; O 80: 1.11 -0.06 -2.64; O 89: -0.56 2.27 -1.82; O 143: -0.38 0.77 2.89; O 176: -1.46 -1.79 -1.99; O 82: 3.00 -0.46 -0.56; Ga 53: 2.46 0.95 -1.67; O 90: 2.31 -0.04 2.27; O 77: -0.93 3.06 1.14; Ga 37: -2.26 1.69 -2.29; Ga 47: -2.53 -2.65 -0.76; Ga 8: -3.76 0.08 -0.02; Ga 33: 2.92 -2.37 -0.29; O 79: -3.36 -1.72 0.61; Ga 9: -1.07 2.45 2.89; Ga 22: 0.39 -3.93 0.17", "about_this_form": ["The perfect film here is a lower form of the cell, to which the search for this defect led."], "nuclei": [{"nucleus": "¹⁷O of atom 143", "is": "the most changed O within 4 Å", "neighbours_(and_how_many_O_each_metal_has)": "Ga at 1.81 Å (4 O), Ga at 1.82 Å (4 O), Ga at 1.92 Å (3 O)", "from_the_defect_Å": 3.01, "in_the_perfect_film": "Ga at 1.84 Å (4 O), Ga at 1.84 Å (4 O), Ga at 1.90 Å (4 O)", "moved_from_there_Å": 0.2, "in_the_perfect_film_in_r²SCAN": {"C_Q_MHz": 6.13, "η": 0.3}, "C_Q_MHz": {"r²SCAN": 5.4, "LAK": 4.93, "HSE06": 5.64}, "η": {"r²SCAN": 0.13, "LAK": 0.14, "HSE06": 0.13}}, {"nucleus": "⁷¹Ga of atom 17", "is": "a metal with a share of the trapped electrons", "neighbours": "O at 1.91, 2.03, 2.05 and 2.19 Å; nearest metal Ga at 2.51 Å", "from_the_defect_Å": 1.6, "in_the_perfect_film": "O at 1.85, 1.86, 1.93, 1.97 and 2.13 Å; nearest metal Ga at 2.90 Å", "moved_from_there_Å": 0.3, "s_electrons_gained_in_r²SCAN": 0.12, "in_the_perfect_film_in_r²SCAN": {"C_Q_MHz": -10.9, "η": 0.44}, "C_Q_MHz": {"r²SCAN": -29.0, "LAK": -30.5, "HSE06": -30.3}, "η": {"r²SCAN": 0.36, "LAK": 0.32, "HSE06": 0.34}}, {"nucleus": "⁷¹Ga of atom 43", "is": "a metal with a share of the trapped electrons", "neighbours": "O at 1.83, 1.92 and 1.96 Å; nearest metal Ga at 2.51 Å", "from_the_defect_Å": 1.61, "in_the_perfect_film": "O at 1.80, 1.84, 1.86 and 1.90 Å; nearest metal Ga at 3.11 Å", "moved_from_there_Å": 0.33, "s_electrons_gained_in_r²SCAN": 0.09, "in_the_perfect_film_in_r²SCAN": {"C_Q_MHz": 21.1, "η": 0.2}, "C_Q_MHz": {"r²SCAN": -27.8, "LAK": -29.0, "HSE06": -29.2}, "η": {"r²SCAN": 0.42, "LAK": 0.42, "HSE06": 0.42}}], "other_atoms_within_4_Å": {"columns": "the atom (and its neighbours), its distance from the defect in Å, C_Q in MHz in the perfect film in r²SCAN, the same here in r²SCAN, LAK and HSE06, and η here in r²SCAN", "rows": ["O 166 (Ga3) 2.61 5.41 5.18 4.77 5.36 0.39", "O 162 (Ga3) 2.64 6.68 5.83 5.57 5.97 0.31", "O 163 (Ga2) 2.70 4.47 -5.46 -5.12 -5.69 0.61", "O 147 (Ga3) 2.73 6.49 6.17 5.85 6.37 0.46", "Ga 57 (4 O) 2.74 15.8 -10.7 -10.7 -11.2 0.23", "O 80 (Ga3) 2.86 6.40 6.08 5.71 6.28 0.32", "O 89 (Ga3) 2.97 5.08 5.10 4.74 5.33 0.26", "O 176 (Ga3) 3.05 6.57 6.22 5.85 6.41 0.73", "O 82 (Ga3) 3.09 5.00 5.02 4.71 5.22 0.29", "Ga 53 (5 O) 3.12 13.6 11.2 11.2 11.5 0.92", "O 90 (Ga3) 3.24 6.54 6.50 6.12 6.67 0.78", "O 77 (Ga3) 3.39 6.59 6.25 5.83 6.45 0.26", "Ga 37 (4 O) 3.64 25.1 26.4 26.4 27.3 0.43", "Ga 47 (4 O) 3.74 8.9 -10.2 -10.1 -10.4 0.79", "Ga 8 (4 O) 3.76 22.7 21.9 22.0 22.7 0.42", "Ga 33 (5 O) 3.77 11.2 -9.5 -9.5 -9.8 0.97", "O 79 (Ga3) 3.82 6.35 6.39 5.95 6.61 0.69", "Ga 9 (4 O) 3.94 -18.1 -14.1 -14.1 -14.7 0.88", "Ga 22 (4 O) 3.96 -24.8 -24.6 -24.8 -25.2 0.76"]}, "run_times": ["r²SCAN ground state, with core levels and field gradients, in VASP, 2 runs (179 to 180 atoms): 440 to 766 s each on 16 vCPUs (AMD EPYC).", "LAK ground state, with core levels and field gradients, in VASP (179 atoms): 705 s on 16 vCPUs (AMD EPYC).", "HSE06 ground state, with core levels and field gradients, in VASP (179 atoms): 3,631 s on 16 vCPUs (AMD EPYC)."]}